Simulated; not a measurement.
{"formula": "Ta6NbRu5", "space_group": "Immm", "property": "orbital make-up of the electronic states", "method": {"name": "r²SCAN, with Löwdin's projections of the states", "program": "our DFT code", "known_error": "In our tests on 61 crystals, our DFT code and VASP agreed within 0.05 eV on a centre and 1 point on a share nine times in ten, but another choice of orbitals often changes a share by 10 to 60% of itself, and typically moves a centre by 0.1 eV, or by 0.3 for an early metal's d and 0.7 for a metal's p."}, "notes": ["Our DFT code projects the states on free atoms' orbitals, made orthogonal by Löwdin's method, and our own script averages over energy, so counts and shares are approximate.", "A shell's centre is the mean energy of the middle 80% of its filled states, over all its element's atoms, and its marks are the means around their 10% and 90% points. Its count includes its share of the bonds, so a formally empty shell has one too.", "Energies are from the Fermi level, and states are counted down to −12 eV, or −17 for Ta 5d and Nb 4d. A shell may have gaps between its marks, so its centre is a mean and needn't be a level. Weight in a distant band can pull a mark far out, and the centre too.", "Densities of states are of both spins, and are converged to about 5%, except beside narrow peaks and in dips. Those at the Fermi level are averaged over about 0.1 eV, so beside a steep edge they take in its tail.", "The rest of the states lies in shells that aren't named, such as most elements' outer s, or in no orbital, as between the atoms. Most metals' empty p shells aren't projected on, so their neighbours' counts and shares take in part of that weight.", "These states are calculated without spin–orbit coupling, which would split Ta 5d."], "values": {"filled_shells": {"Ta 5d": {"electrons_per_atom": 3.8, "centre_eV": -3.43, "lower_mark_eV": -5.5, "upper_mark_eV": -1.1}, "Nb 4d": {"electrons_per_atom": 4.6, "centre_eV": -2.53, "lower_mark_eV": -5.1, "upper_mark_eV": -1.0}, "Ru 4d": {"electrons_per_atom": 7.3, "centre_eV": -3.63, "lower_mark_eV": -5.4, "upper_mark_eV": -1.7}}, "states_at_the_fermi_level_per_eV_per_atom": 0.69, "mean_states_per_eV_per_atom_in_ranges_from_the_fermi_level": {"−1.5 to 0 eV": 0.45, "−0.3 to 0 eV": 0.53, "0 to 0.3 eV": 0.95, "0 to 1.5 eV": 1.31}, "shares_at_the_fermi_level_percent": {"Ta 5d": 49, "Ru 4d": 40, "Nb 4d": 3, "the rest": 9}, "states_at_the_fermi_level_per_eV_per_atom_of_its_element": {"Ta 5d": 0.67, "Nb 4d": 0.25, "Ru 4d": 0.66}}, "structure": {"cell": {"a": 4.44, "b": 6.455, "c": 13.372}, "sites": [["Ta", "4g", 0, 0.2489, 0], ["Ta", "8l", 0, 0.2521, 0.3338], ["Nb", "2b", 0, 0.5, 0.5], ["Ru", "2c", 0.5, 0.5, 0], ["Ru", "4i", 0, 0, 0.1733], ["Ru", "4j", 0.5, 0, 0.3357]], "relaxed_in": "r²SCAN", "starting_structure": "a calculated one from the Alexandria database"}, "ground_state": {"method": "r²SCAN", "program": "our DFT code", "energy_above_hull_meV_per_atom": 25, "magnetic_order": "none"}, "notes_on_the_results": {"notes": ["Within 1.5 eV of the Fermi level the density of states, per eV and atom and averaged over about 0.1 eV, is highest (1.46) at +0.45 eV. Within 1.5 eV of the Fermi level it is lowest (0.23) at −0.70 eV."]}, "run_times": {"this_property": ["Our DFT code, r²SCAN single point with density of states (12 atoms, 9×9×9 k-mesh, 16×16×16 k-mesh for the density of states): 67 s on 16 vCPUs (AMD EPYC)."]}}